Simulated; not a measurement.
{"formula": "Ba4Sb2O", "space_group": "I4mm", "property": "lattice thermal conductivity", "of": {"temperature_K": 600}, "method": {"name": "the phonons' Boltzmann equation with three-phonon, four-phonon and isotope scattering, and wave-like tunnelling between branches, on forces from r²SCAN+rVV10", "program": "The DFT code, phono3py 4.13 and FourPhonon 1.3, with our own scripts for the force constants", "known_error": "In our tests near 300 K, some in PBEsol, crystals that were too anharmonic for this method or had imaginary modes came out at 0.3 to 4 times the measured value."}, "notes": ["The crystal is taken as perfectly ordered, and any mixing of its elements on one kind of site, as in a solid solution, would usually lower the conductivity, and greatly if their masses differ widely.", "An element's sites are numbered in the order in which the structure lists them.", "Wavevectors q are in the reciprocal axes of the conventional cell.", "The values leave out spin–orbit coupling.", "The remaining notes are on the crystal's structure and ground state.", "Without spin–orbit coupling, a narrow gap in r²SCAN+rVV10 of a compound of Sb, Te, Hg or Tl can be too wide as well as too narrow.", "With spin–orbit coupling a gap in r²SCAN+rVV10 is usually too narrow, so it needn't be nearer the real one than the gap without."], "caution": "Some of these results are doubtful; see the notes after them.", "values": {"conductivity_W_per_m_K": null}, "structure": {"cell": {"a": 5.221, "c": 18.496}, "sites": [["Ba", "2a", 0, 0, 0], ["Ba", "2a", 0, 0, 0.3454], ["Ba", "4b", 0, 0.5, 0.1652], ["Sb", "2a", 0, 0, 0.5298], ["Sb", "2a", 0, 0, 0.8033], ["O", "2a", 0, 0, 0.1463]], "relaxed_in": "r²SCAN+rVV10", "starting_structure": "a guess, made by putting other elements into another crystal's structure, and relaxing or resizing it with learned potentials"}, "ground_state": {"method": "r²SCAN+rVV10", "program": "dft", "energy_above_hull_meV_per_atom": 0, "magnetic_order": "none"}, "notes_on_the_results": {"notes": ["The conductivity isn't settled, since at 600 K the calculated widths of its phonons are on average 8.8% of their frequencies, and we trust this perturbation theory only up to 8%. The fitted force constants give no imaginary phonon.", "The solution itself came to 0.69 W/(m K), as a mean over directions. That and the figures below may be far off, and count as no values. In our tests, crystals that were too anharmonic mostly came out at 0.4 to 0.9 times their measured conductivities, but CuI at 4 times. The force constants were fitted to the forces in 148 randomly displaced supercells, with Born charges found by perturbation theory with r²SCAN.", "By direction, the solution came to 0.75 W/(m K) in the plane of a and b, and 0.57 along c.", "The heat capacity is 1.14 MJ/(m³ K). In displacements as large as classical thermal motion's, the cubic forces are 26% of the harmonic ones. The strongest bonds set that figure, which says little of a loosely held atom. Over all the modes, most of which carry little heat, the phonons' widths are on average 8.8% of their frequencies. Four-phonon collisions make 14% of the scattering of those that carry the heat.", "Half of the heat is carried by phonons below 30 cm⁻¹, and nine tenths below 133, in a spectrum that reaches 348 and whose widest gap runs from 162 to 189. Half is carried by free paths of over 12 nm, in modes that hold 0.92% of the heat capacity. Half is carried by phonons that are faster than 1.8 km/s, and half by those that live longer than 5.2 ps. These medians follow whichever modes still carry the heat, so more scattering can raise them.", "By frequency, in steps of 50 cm⁻¹ from zero, the shares of the heat are 69, 18, 4, 0, 2 and 4%, with 2% above 300. By branch, counted from the lowest at each wavevector, the first 6 carry 27, 21, 21, 2, 3 and 1%, and the other 15 together 25%.", "These are the 8 modes with the largest shares of the heat on this mesh of 2,250 wavevectors, each with its number of equivalent wavevectors, its frequency, speed and lifetime, and their joint share: branch 1 at q = (1/15, 0, 0), ×4, 8 cm⁻¹, 1.9 km/s, 100 ps, 4.0%; branch 3 at q = (1/15, 0, 1/5), ×8, 19 cm⁻¹, 3.4 km/s, 15 ps, 2.8%; branch 2 at q = (0, 0, 1/5), ×2, 7 cm⁻¹, 1.8 km/s, 190 ps, 2.6%; branch 1 at q = (0, 0, 1/5), ×2, 7 cm⁻¹, 1.8 km/s, 190 ps, 2.6%; branch 3 at q = (1/15, 0, 0), ×4, 15 cm⁻¹, 3.5 km/s, 17 ps, 2.2%; branch 3 at q = (0, 0, 1/5), ×2, 12 cm⁻¹, 3.3 km/s, 49 ps, 2.2%; branch 1 at q = (1/15, 0, 1/5), ×8, 11 cm⁻¹, 1.9 km/s, 34 ps, 2.0%; branch 1 at q = (1/15, 1/15, 0), ×4, 11 cm⁻¹, 1.9 km/s, 58 ps, 1.8%. The modes nearest Γ also stand for the longer waves that the mesh misses, so their shares, and those of the lowest frequencies, depend on the mesh.", "It would be 16% higher without four-phonon scattering, the same with one isotope of each element, and the same by relaxation times, which treat every collision as resisting the flow. Tunnelling between modes gives 20% of it, or 0.14 W/(m K), which is left out of the shares of the heat above. Our own correction for the longest sound waves, which phono3py's mesh samples poorly, gives 8% of the conductivity. In grains of 100 nm, whose walls scatter every phonon, it is 0.57 W/(m K), or 83% as much. That includes 0.14 W/(m K) of tunnelling, which was calculated again with the walls' scattering added to the modes' widths. Of the heat in those grains, tunnelling aside, half is carried below 37 cm⁻¹ and nine tenths below 204, and the lowest three branches carry 62%. With tunnelling, the conductivity within such a grain is 0.65 W/(m K) along a, 0.65 along b and 0.42 along c. Tunnelling isn't calculated again for the mean values without four-phonon scattering and with one isotope of each element, but is held at 0.14 W/(m K).", "By the fitted force constants, the lowest optical mode at Γ is 52 cm⁻¹, moving the atoms mostly perpendicular to c, with 87% of its kinetic energy on Ba (67% on Ba2 and 20% on Ba3) and 13% on Sb; and the lowest mode of the waves that double the cell, at the zone-boundary point q = (0, 0, 1), is 25 cm⁻¹, moving the atoms mostly perpendicular to c, with 64% of its kinetic energy on Ba (47% on Ba3 and 13% on Ba1) and 34% on Sb (18% on Sb1 and 15% on Sb2). Under 40 cm⁻¹ the fit can be off by tens of cm⁻¹, and can hide a weak instability. A mode can be low because its atoms are heavy, so these shares needn't show which atom is held most loosely.", "At 600 K its phonons are strongly damped. Heat then also shifts their frequencies, which is left out, and can change the value by a third or more.", "A separate calculation of its harmonic spectrum, by frozen waves, found no imaginary mode at its own wavevectors."]}, "run_times": {"this_property": ["Drawing of randomly displaced supercells: 1 s on 4 vCPUs (AMD EPYC).", "r²SCAN+rVV10 single point, 148 runs: from 6 s (21 atoms, 12 k-points) to 17 s (35 atoms, 12 k-points) on 16 vCPUs (AMD EPYC), summing to 27 min.", "r²SCAN+rVV10 single point, 4 runs (21 atoms, 8 k-points): 15 to 18 s each on 4 vCPUs (AMD EPYC), summing to 65 s.", "r²SCAN DFPT permittivity and Born charges with their ground state (7 atoms, 100 k-points, 600-point k-mesh for the density and further k-points of its own for the field's response): 41 s on 16 vCPUs (AMD EPYC).", "phono3py and FourPhonon, phonon Boltzmann transport with three-phonon scattering and randomly sampled four-phonon processes, after a fit of force constants to given forces (7 atoms, 2,250 three-phonon q-points): 3.6 min on 16 vCPUs (AMD EPYC).", "Together these used 8.5 vCPU-hours."]}}